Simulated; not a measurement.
{"formula": "MgNi11", "space_group": "C2/m", "property": "magnetic ground state among collinear orders", "method": {"name": "r²SCAN", "program": "dft", "known_error": "On metals of V to Ni other than oxides and halides in our tests, it told rightly whether a magnet has a net moment or is an antiferromagnet in 82 of 96, made strong magnets' net moments 14% too large on average, and gave moments to 13 of 22 that have no magnetic order. Its competing phases and elements may have used any of our builds. Put on one zero, their energies agreed within 0.13 meV per atom in nine of ten, but about one magnetic run in fifty ended in another state."}, "notes": ["The moments are spins alone, and a site's is that within a sphere whose radius is about 0.4 of its atom's shortest bond.", "A label such as Ni1 counts that element's sites, in the structure's order.", "Moments that are too large can reverse the polarisation's sign, as they do in iron.", "In our tests r²SCAN made most magnetic metals' net moments too large, a few by over half. A weak moment can be several times too large, and even a large one may not be real."], "caution": "Some of these results are doubtful; see the notes after them.", "values": {"magnetic_order": "ferromagnetic", "kind_of_order_is_decided_in_this_method": true, "net_moment_μB_per_formula_unit": 7.02, "magnetisation_T": 0.63, "site_moments_μB": {"Mg": -0.04, "Ni1": 0.66, "Ni2": 0.66, "Ni3": 0.79, "Ni4": 0.71, "Ni5": 0.72}, "spin_polarisation_at_fermi_level_percent": -66, "list_of_orders": [{"order": "parallel spins", "energy_meV_per_magnetic_atom": 0}, {"order": "spins opposed in all of the Ni5–Ni5 pairs at 2.44 Å, half of the Ni4–Ni5 pairs at 2.44 Å and none of the Ni1–Ni3 pairs at 2.47 Å", "energy_meV_per_magnetic_atom": 32}, {"order": "spins opposed in all of the Ni5–Ni5 pairs at 2.44 Å, half of the Ni4–Ni5 pairs at 2.44 Å and half of the Ni1–Ni3 pairs at 2.47 Å (0.3 to 0.7 μB on Ni)", "energy_meV_per_magnetic_atom": 62}]}, "structure": {"cell": {"a": 8.613, "b": 4.97, "c": 7.457, "beta": 125.21}, "sites": [["Mg", "2a", 0, 0, 0], ["Ni", "2b", 0, 0.5, 0], ["Ni", "4e", 0.25, 0.25, 0], ["Ni", "4i", 0.1687, 0, 0.6711], ["Ni", "4i", 0.3367, 0, 0.3333], ["Ni", "8j", 0.0853, 0.2534, 0.3403]], "relaxed_in": "r²SCAN", "starting_structure": "a calculated one from the Open Quantum Materials Database"}, "ground_state": {"method": "r²SCAN", "program": "dft", "energy_above_hull_meV_per_atom": 43}, "notes_on_the_results": {"notes": ["By their coarse meshes of k-points, the list's energies can be several meV off.", "The polarisation is averaged over about 0.1 eV, and is negative since it favours the minority spin.", "This is the lowest state found from 36 collinear starts. The list's distances and energies, per Ni, are from rougher runs with fewer k-points, on the structure relaxed from parallel spins. With the two compared states relaxed and with the full k-points, the best other state lies 31 meV per Ni higher. The list leaves out further states, from +76 up."]}}